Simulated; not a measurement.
{"formula": "Ba2PtO4", "space_group": "I4/mmm", "property": "magnetic ground state among collinear orders", "method": {"name": "r²SCAN", "program": "dft", "known_error": "On oxides and halides that come out as metals without a U in our tests, it told rightly whether a magnet has a net moment or is an antiferromagnet in 25 of 44, and gave moments to 32 of 38 that have no magnetic order. Its competing phases and elements may have used any of our builds. Put on one zero, their energies agreed within 0.13 meV per atom in nine of ten, but about one magnetic run in fifty ended in another state."}, "notes": ["The moments are spins alone, and a site's is that within a sphere whose radius is about 0.4 of its atom's shortest bond.", "The values with spin–orbit coupling rest on a further run, with no atom moved and the spins started along c. All the others leave it out.", "Without a U, r²SCAN can turn an insulating oxide or halide with moments into a metal.", "r²SCAN can give a metal moments that are too large, or that the real one lacks, and can choose the wrong order."], "caution": "Some of these results are doubtful; see the notes after them.", "values": {"magnetic_order": "ferromagnetic", "kind_of_order_is_decided_in_this_method": false, "net_moment_μB_per_formula_unit": 0.18, "magnetisation_T": 0.019, "site_moments_μB": {"Pt": 0.1}, "spin_polarisation_at_fermi_level_percent": -1, "with_spin_orbit": {"sizes_of_spin_moments_μB": {"Pt": 0.0}, "net_spin_moment_μB_per_formula_unit": 0.0}, "without_it_on_the_same_k_points": {"sizes_of_spin_moments_μB": {"Pt": 0.15}, "net_spin_moment_μB_per_formula_unit": 0.27}, "list_of_orders": [{"order": "parallel spins", "energy_meV_per_magnetic_atom": 0}, {"order": "spins opposed in all of the Pt–Pt pairs at 7.21 Å (0.2 μB on Pt)", "energy_meV_per_magnetic_atom": 0.4}, {"order": "no moments", "energy_meV_per_magnetic_atom": 4.2}]}, "structure": {"cell": {"a": 4.081, "c": 13.208}, "sites": [["Ba", "4e", 0, 0, 0.356], ["Pt", "2a", 0, 0, 0], ["O", "4c", 0, 0.5, 0], ["O", "4e", 0, 0, 0.155]], "relaxed_in": "r²SCAN", "starting_structure": "a calculated one from the Alexandria database"}, "ground_state": {"method": "r²SCAN", "program": "dft", "energy_above_hull_meV_per_atom": 62}, "notes_on_the_results": {"notes": ["By their coarse meshes of k-points, the list's energies can be several meV off.", "The polarisation is averaged over about 0.1 eV, and is negative since it favours the minority spin.", "The magnetic order is undecided, since the lowest states are too close to rank with confidence. The values are for one of them. The pairs that O bridges at over 140° are Pt–O–Pt at 4.08 Å (180°).", "This is the lowest state found from eight collinear starts. The list's distances and energies, per Pt, are from rougher runs with fewer k-points, on the structure relaxed from parallel spins. With the two compared states relaxed and with the full k-points, the best other state lies within 0.1 meV per Pt of it.", "Its states at the Fermi level have no value with spin–orbit coupling, since the ground state and the further runs with it and without it don't all have the same net moment, which may or may not be the coupling's doing.", "The moments vanish in a run with spin–orbit coupling, so the magnetic order that is given may exist only without it."]}}